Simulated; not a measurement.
{"property": "adsorption energy", "adsorbate": "AsH3", "adsorbate_name": "arsine", "adsorbate_formula": "H3As", "surface": "bare C54-TiSi₂(001)", "series": ["Adsorption of the hydrides of Ge, As, Se and Br on bare C54-TiSi₂(001), changing the element", "Adsorption of the hydrides of group 15 on bare C54-TiSi₂(001), changing the element", "Adsorption of the compounds MH3 on bare C54-TiSi₂(001), changing the central atom M", "Adsorption of AsH3 on bare silicides and aluminides, changing the compound"], "definition": "The energy of the slab with one adsorbate, less those of the relaxed clean slab and the free adsorbate, so that a negative one means binding. It has no zero-point, thermal or spin–orbit term.", "method": "Plane-wave PAW DFT, with a dipole correction and Gaussian smearing of 0.2 eV, extrapolated to none. r²SCAN+rVV10 relaxed the slabs at a cutoff of 570 eV with a shifted 2×2 mesh, and their energies are single points with a Γ-centred 3×3 mesh. rev-vdW-DF2, vdW-DF2, optB88-vdW and RPBE each relaxed the lowest structure and its references again, with no search of its own (so a looser form may be lower in it) and with the slab scaled to its own lattice, at 510 eV (570 for vdW-DF2 and optB88-vdW). The free adsorbate is in a box, at Γ with 0.01 eV of smearing. The DFT code's cutoffs are the middle of a smooth edge, and its single points have its search for lower electronic states. The slab's runs have no spin.", "slab": "The slab was cut from the bulk crystal, with 4 atomic layers. The lowest 2 are held at the bulk's places. Its cell has 32 Ti and 64 Si, and one adsorbate on one side, which is 0.64 per nm².", "search": "The learned potential PET-MAD with D3 and another learned potential proposed poses from 208 starts and 48 further moves. DFT took a few steps in 13 trials, and went on to relax 4. The search was for the whole molecule, and didn't look for its reactions, whose products may lie much lower. Starts were put in contact, so a barrier may lie between the gas and a structure here.", "known_errors": "This sort of face wasn't checked against measurements. On others r²SCAN+rVV10 mostly bound small adsorbates too strongly, with mean errors of 23% for atoms, radicals and CO on bare metals, 31% for other molecules there and 41% on bare conducting compounds. Against the RPA on its own structures, on Cu, Ru, Mo and TiN, r²SCAN+rVV10 bound molecules more strongly by 0.42 eV on average (44%, in 38 cases), and atoms and radicals by 0.45 eV (12%, in 17). rev-vdW-DF2 did so by 21% and 13%. In 70 random cases, two searches that were at least as thorough as this one differed by over 0.05 eV in five (by up to 1.2 eV, or about 50%), and in a sixth only one of them found a minimum with the molecule whole. So a lower structure is missed in a few per cent or more. In 25 cases, 1.3 to 2 times the area moved the energy by 0.02 eV on average (1%), and 0.19 at most. On ten metallic faces two more held layers moved CO's and O's energies by 0.06 eV on average (2%), and by 0.13 at most.", "notes": ["This four-layer slab takes a slight (2×1) distortion, which is calculated and not a measured one.", "The energies here count from a higher, metastable form."], "adsorption_energy_eV": {"r²SCAN+rVV10": -0.96, "rev-vdW-DF2": -0.91, "vdW-DF2": null, "optB88-vdW": -0.93, "RPBE": -0.44}, "why_null": {"vdW-DF2": "The slab doesn't keep its form in that functional, where atoms of the clean one moved by up to 1.1 Å."}, "agreement": "The 4 functionals agree on the sign. They span 0.52 eV, or 54% of r²SCAN+rVV10's value.", "lower_product_from_another_start": {"about": "So in r²SCAN+rVV10 the whole adsorbate is at best metastable. The barrier to this wasn't calculated and may be high, and other products may lie lower.", "binding": "It is split into AsH2 (bonded to the surface's Si and Ti) and H (bonded to the surface's Si and Ti). Within the adsorbate 1 As–H bond opened.", "energy_from_the_same_zero_eV": {"r²SCAN+rVV10": -1.38, "rev-vdW-DF2": -1.29, "vdW-DF2": null, "optB88-vdW": -1.29, "RPBE": -0.73}, "why_null": {"vdW-DF2": "The slab doesn't keep its form in that functional, where atoms of the clean one moved by up to 1.1 Å."}}, "log10_of_the_desorption_rate_per_s": {"about": "Only an estimate, which takes the binding energy for the barrier. Its prefactor of 1e15 per second is assumed, and could be off by two or three powers of ten. Each 0.1 eV of error in the energy is about another, and r²SCAN+rVV10 mostly binds too strongly, so the true rate is probably higher, and may lie outside the range. A reaction may come first.", "150 °C": {"r²SCAN+rVV10": 4, "range_over_the_functionals": [4, 10]}, "300 °C": {"r²SCAN+rVV10": 7, "range_over_the_functionals": [7, 11]}}, "in_r²SCAN+rVV10": {"geometry": {"about": "A bond here is a distance within 0.4 Å of the sum of two covalent radii, or 0.3 Å with H.", "binding": "Its As is bonded to 1 Ti of the surface.", "bonds_to_the_surface": {"adsorbate As (which had bonds to 3 H) to surface Ti": {"ang": [2.68], "bond_index_ICOBI": [0.39]}}, "height_of_its_lowest_As_over_the_outermost_Si_and_Ti_ang": 2.7, "its_most_changed_bonds_free_and_adsorbed_ang": {"As–H": [[1.516, 1.508], [1.516, 1.508], [1.516, 1.512]]}, "angles_free_and_adsorbed_deg": {"at its bonded As": [[91.4, 91.4, 91.5], [95.6, 95.8, 96.5]]}, "largest_move_in_the_slab_but_for_H_ang": {"Ti": 0.04}, "shortest_distance_to_its_periodic_images_ang": 10.32}, "parts_of_the_energy_eV": {"straining_the_slab": 0.01, "straining_the_adsorbate": 0.04, "joining_the_two_in_those_shapes": -1.01}, "rVV10's_term_within_the_whole_eV": -0.2, "bader_charges_e": {"net_on_the_adsorbate's_atoms": -0.03, "at_its_closest_bonds_before_and_after": {"adsorbate As (which had bonds to 3 H)": [0.75, 0.66], "surface Ti": [1.23, 1.26]}}, "dipole_of_the_free_adsorbate_debye": 0.24, "work_function_clean_and_covered_eV": [3.84, 3.58], "d_band_centre_of_the_clean_site_from_the_fermi_level_eV": {"Ti": 0.96}, "vibrations": {"about": "Harmonic and unscaled. The slab is fixed but for atoms bonded to the adsorbate (unless 6.5 or more times as heavy as their partner), so some modes are partly the slab's. The zero-point change is with all of it fixed. The adsorbed list has only modes with over 12% of their kinetic energy on the adsorbate, so it may lack the As–Ti stretching against the surface, in which mostly the slab's lighter atom moves. Modes against the surface are rough, and those under 100 cm⁻¹ aren't listed.", "free_per_cm": [2204, 2204, 2187, 1021, 1020, 929], "adsorbed_per_cm": [2219, 2208, 2185, 1001, 991, 902, 361, 351], "change_of_zero_point_energy_on_adsorption_eV": 0.06}, "other_relaxed_structures": [{"binding": "Its As is bonded to 1 Ti of the surface; 1 of its H is bonded to 1 Ti of the surface.", "closest_bonds": ["adsorbate As (which had bonds to 3 H) to surface Ti, 2.81 Å", "adsorbate H (which had bonds to 1 As) to surface Ti, 1.99 Å"], "energy_from_the_same_zero_eV": -0.63}], "structure": {"about": "In Å, from the slab's nearest atom, with z along the outward normal.", "cell_ang": [[12.547, 0.0, 0.0], [-1.763, 12.492, 0.0], [0.0, 0.0, 23.0]], "adsorbate": ["As 0.03 -0.01 2.68", "H 1.17 0.55 3.50", "H -1.07 0.69 3.44", "H -0.07 -1.32 3.43"], "nearest_atoms_of_the_slab": ["Ti 0.00 0.00 0.00", "Si 0.84 -2.69 0.04", "Si -0.89 2.44 -0.04", "Si -1.90 -1.93 0.02", "Si -2.78 0.46 0.02", "Si 2.68 -0.71 -0.04", "Si 1.64 2.36 -0.05", "Ti 4.32 1.65 -0.05", "Ti -1.08 -4.60 -0.04", "Ti -3.58 3.12 -0.04"]}}, "as_the_other_functionals_relaxed_it": {"rev-vdW-DF2": {"lattice_longer_by_percent": 0.6, "bond_from_its_As_to_Ti_ang": 2.68}, "optB88-vdW": {"lattice_longer_by_percent": 1.0, "bond_from_its_As_to_Ti_ang": 2.7}, "RPBE": {"lattice_longer_by_percent": 1.3, "bond_from_its_As_to_Ti_ang": 2.76}}, "orbital_levels_from_the_vacuum_eV": {"about": "An empty level within 1.2 eV of the vacuum is left out.", "r²SCAN+rVV10": {"free_adsorbate": {"highest_filled": -7.06}}}, "runs_below": "They are those on the slab with its adsorbate, and any that ran out of memory. The references' had like inputs, and are left out with their warnings. The first steps were stopped after six on purpose, which the DFT code can call a failure.", "run_times": ["relaxations with a learned potential, and not DFT (100 atoms): 13 s on one shared H100.", "search for poses with the learned potential PET-MAD-S 1.6.0 and D3 (100 atoms): 878 s on 16 vCPUs (AMD EPYC).", "r²SCAN+rVV10 first steps from several poses in the DFT code, 4 runs (100 atoms): 723 to 974 s each on 8 vCPUs (AMD EPYC, Intel Xeon).", "r²SCAN+rVV10 relaxation, 2 runs (100 atoms): 105 to 313 s each on 8 vCPUs (AMD EPYC).", "r²SCAN+rVV10 forces at displaced structures, for vibrations, in the DFT code (100 atoms): 4,188 s on 8 vCPUs (Intel Xeon).", "run in the DFT code that needed more memory, 2 runs: 457 to 639 s each on 8 vCPUs (AMD EPYC).", "r²SCAN+rVV10 single point (100 atoms): 301 s on 16 vCPUs (AMD EPYC).", "r²SCAN+rVV10 single point, 2 runs (100 atoms): 329 to 853 s each on 8 vCPUs (AMD EPYC, Intel Xeon).", "rev-vdW-DF2 relaxation, 2 runs (100 atoms): 211 to 384 s each on 8 vCPUs (AMD EPYC, Intel Xeon).", "rev-vdW-DF2 single point, 2 runs (100 atoms): 130 to 260 s each on 8 vCPUs (Intel Xeon).", "vdW-DF2 relaxation, 2 runs (100 atoms): 751 to 762 s each on 8 vCPUs (AMD EPYC).", "vdW-DF2 single point, 2 runs (100 atoms): 247 to 253 s each on 8 vCPUs (Intel Xeon).", "optB88-vdW relaxation, 2 runs (100 atoms): 241 to 377 s each on 8 vCPUs (AMD EPYC).", "optB88-vdW single point, 2 runs (100 atoms): 82 to 213 s each on 8 vCPUs (AMD EPYC, Intel Xeon).", "RPBE relaxation, 2 runs (100 atoms): 165 to 463 s each on 8 vCPUs (AMD EPYC, Intel Xeon).", "RPBE single point, 2 runs (100 atoms): 88 to 190 s each on 8 vCPUs (AMD EPYC, Intel Xeon)."]}